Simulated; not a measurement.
{"formula": "Cs2Pb2NpS6", "space_group": "C2/m", "property": "magnetic ground state among collinear orders", "method": {"name": "r²SCAN+rVV10", "program": "dft", "known_error": "On compounds of Ce, Yb and the actinides in our tests, it told rightly whether a magnet has a net moment or is an antiferromagnet in 29 of 41, and gave moments to 30 of 43 that have no magnetic order."}, "notes": ["The moments are spins alone, and a site's is that within a sphere whose radius is about 0.4 of its atom's shortest bond.", "A label such as S1 counts that element's sites, in the structure's order.", "The values with spin–orbit coupling rest on a further run, with no atom moved and the spins started along c. All the others leave it out. A small change in an actinide's spin doesn't show that the coupling matters little.", "A partly filled 5f shell has several states in r²SCAN, and a calculation can end in one that is up to 0.1 eV per atom above the lowest, with another gap and another ranking of the magnetic orders.", "The moments on neptunium are the spins alone, without the orbital moment, which opposes the spin and is usually as large or larger. The real moments on neptunium, and their order, may be quite different, or they may vanish.", "r²SCAN puts the filled 5f levels of neptunium too high and the empty ones too low, so the real gap may be much wider than r²SCAN's.", "With spin–orbit coupling a gap in r²SCAN+rVV10 is usually too narrow, so it needn't be nearer the real one than the gap without."], "caution": "Some of these results are doubtful; see the notes after them.", "structure": {"cell": {"a": 7.241, "b": 12.339, "c": 8.391, "beta": 108.02}, "sites": [["Cs", "4g", 0, 0.1794, 0], ["Pb", "4h", 0, 0.3326, 0.5], ["Np", "2c", 0, 0, 0.5], ["S", "4i", 0.2237, 0, 0.3173], ["S", "8j", 0.2135, 0.1476, 0.6831]], "relaxed_in": "r²SCAN+rVV10", "starting_structure": "a calculated one from the Alexandria database"}, "values": {"magnetic_order": "antiferromagnetic", "kind_of_order_is_decided_in_this_method": true, "net_moment_μB_per_formula_unit": 0.0, "site_moments_μB": {"Np": [1.74, -1.74], "S1": [0.11, -0.11], "S2": [0.1, -0.1]}, "with_spin_orbit": {"sizes_of_spin_moments_μB": {"Np": 1.52}}, "without_it_on_the_same_k_points": {"sizes_of_spin_moments_μB": {"Np": 1.74}}, "list_of_orders": [{"order": "the ground state's order (spins opposed in half of the Np–Np pairs at 7.15 Å and all at 8.39 Å)", "energy_meV_per_magnetic_atom": -4.5}, {"order": "spins opposed in half of the Np–Np pairs at 7.15 Å and none at 8.39 Å", "energy_meV_per_magnetic_atom": -4.5}, {"order": "spins opposed in all of the Np–Np pairs at 7.15 Å and none at 8.39 Å", "energy_meV_per_magnetic_atom": -4.4}, {"order": "spins opposed in all of the Np–Np pairs at 7.15 Å and all at 8.39 Å", "energy_meV_per_magnetic_atom": -4.2}, {"order": "parallel spins", "energy_meV_per_magnetic_atom": 0}]}, "ground_state": {"method": "r²SCAN+rVV10", "program": "dft", "energy_above_hull_meV_per_atom": 62}, "notes_on_the_results": {"notes": ["By their coarse meshes of k-points, the list's energies can be several meV off.", "Spins are opposed in half of the Np–Np pairs at 7.15 Å and in all at 7.24 Å. The spins form alternating (1 1 −1) layers, 5.6 Å apart. With its spins parallel, the net moment is 1.00 μB per formula unit, which counts the spin outside the spheres too.", "This is the lowest state found from seven collinear starts. The list's distances and energies, per Np, are from rougher runs with fewer k-points, on the structure relaxed from parallel spins. With the full k-points, and relaxed only where that promised a gain, this state lies 4.1 meV per Np below parallel spins. Relaxing this order promised next to no gain, so its structure is the one to which the parallel start relaxed. The list leaves out further states, from −0.4 up."]}}